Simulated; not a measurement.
{"formula": "Mn2Pt9Zn", "space_group": "P4/mmm", "property": "magnetocrystalline anisotropy and orbital moments", "method": {"name": "r²SCAN with spin–orbit coupling, in the projected form, by second variation, summed by tetrahedra", "program": "dft", "known_error": "On 20 ferromagnetic metals in our tests, given their measured structures and orders, it had the measured easy direction for 16 and the anisotropy constant within a factor of two for 10, but another order can reverse its sign. r²SCAN has no unique form for spins that can tilt. On 60 random magnets with small cells, in the DFT code but with smearing, older PAW data and coarser k-meshes, the spin–orbit part in its multicollinear form, which we trust less, differed from the projected form's by a median of 21%, and had the other sign for 6. In the projected form, second variation came within 10% of self-consistent runs for 56 of the 58 of those that had both."}, "notes": ["With so heavy an element, second variation can be a third off a self-consistent result.", "The anisotropy is for 0 K, and includes the dipolar energy. We haven't tested the orbital moments against measurements.", "An element's sites are numbered as they come in the structure.", "The remaining notes are on the crystal's structure and ground state.", "r²SCAN can give a metal moments that are too large, or that the real one lacks, and can choose the wrong order."], "structure": {"cell": {"a": 3.908, "c": 11.688}, "sites": [["Mn", "2g", 0, 0, 0.3319], ["Pt", "1c", 0.5, 0.5, 0], ["Pt", "2e", 0, 0.5, 0.5], ["Pt", "2h", 0.5, 0.5, 0.3327], ["Pt", "4i", 0, 0.5, 0.1659], ["Zn", "1a", 0, 0, 0]], "relaxed_in": "r²SCAN", "starting_structure": "a calculated one from the Alexandria database"}, "values": {"anisotropy_constant_MJ_per_m3": -0.48, "anisotropy_energy_meV_per_magnetic_atom": -0.27, "easy_plane_at_right_angles_to": "c", "direction_is_clear_of_the_k_point_error": true, "field_that_turns_it_out_of_the_plane_T": 2.1, "spin_magnetisation_T": 0.58, "orbital_moments_μB": {"spins along c": {"Mn": 0.023, "Pt1": 0.011, "Pt2": 0.018, "Pt3": 0.019, "Pt4": 0.002}, "spins along a": {"Mn": 0.025, "Pt1": 0.003, "Pt2": 0.024, "Pt3": 0.016, "Pt4": -0.001}}}, "ground_state": {"method": "r²SCAN", "program": "dft", "energy_above_hull_meV_per_atom": 0, "magnetic_order": "ferromagnetic"}, "notes_on_the_results": {"notes": ["Spin–orbit coupling is added to the collinear state by second variation. In r²SCAN the spin moments within atomic spheres are Mn 4.05, Pt1 −0.04, Pt2 0.20, Pt3 0.18, Pt4 0.07 μB.", "The spins lie in the plane at right angles to c. Along c they cost 0.266 meV per magnetic atom more, so K = −0.48 MJ/m³, to within about 0.15 from the k-points and how they are summed.", "In meV per magnetic atom, the energy along a less that along c is made of −0.070 from spin–orbit coupling in second variation with smearing, −0.155 from removing the smearing and −0.042 from the dipolar fields between the atoms (without a sample's shape). Half the change in each element's spin–orbit energy is Mn +0.062, Pt +0.130, Zn +0.002. That splits what two elements cause together equally between them, and would add up to the first part if second order were exact. Here the shares add up to +0.194, which is far from it, so they are at best a rough guide to which element causes the anisotropy.", "Orbital moments are means over a site's atoms, projected on orthogonalised (Löwdin) atomic orbitals, in second variation, and positive where parallel to the atom's spin.", "As a magnet it has no easy axis, and so no magnetic hardness.", "The dipolar part is summed over the spin density of the run without spin–orbit coupling. It leaves out each atom's field on itself, taking an atom to be all the points that lie nearest to it.", "In its projected form, r²SCAN sees the spin density only along the direction that is being tested, so a tilt of the spins away from that direction has no exchange field.", "By the DFT code's own check, second variation's spin–orbit part may be off even in sign, through terms of higher order in the coupling or too coarse a k-mesh.", "The finest k-mesh has 5,400 points. The directions' energies are summed on it by tetrahedra, which have no smearing but converge more slowly with the k-mesh. The density, the spin and orbital moments and the elements' shares have a Gaussian smearing of 0.1 eV. The PAW data and the cutoff, of 627 eV, are the defaults of the DFT code."]}, "run_times": {"this_property": ["r²SCAN single point (12 atoms, 200 k-points, spin-polarised): 37 s on 4 vCPUs (Intel Xeon).", "NumPy and SciPy, dipolar sum over the spin density: 9 s on 4 vCPUs (Intel Xeon).", "r²SCAN single point with force-theorem magnetic anisotropy, continued from the converged state, 2 runs (12 atoms, 200 k-points, spin-polarised): 5.7 min (1,600-point k-mesh for the non-self-consistent bands) and 12 min (5,400-point k-mesh for the non-self-consistent bands) on 4 vCPUs (Intel Xeon).", "Together these used 72 vCPU-minutes."]}}